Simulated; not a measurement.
{"formula": "Tl5Te2Br", "space_group": "I4/mcm", "property": "orbital make-up of the electronic states", "method": {"name": "r²SCAN+rVV10, with Löwdin's projections of the states", "program": "our DFT code", "known_error": "In our tests on 61 crystals, our DFT code and VASP agreed within 0.05 eV on a centre and 1 point on a share nine times in ten, but another choice of orbitals often changes a share by 10 to 60% of itself, and typically moves a centre by 0.1 eV, or by 0.3 for an early metal's d and 0.7 for a metal's p."}, "notes": ["Our DFT code projects the states on free atoms' orbitals, made orthogonal by Löwdin's method, and our own script averages over energy, so counts and shares are approximate.", "A shell's centre is the mean energy of the middle 80% of its filled states, over all its element's atoms, and its marks are the means around their 10% and 90% points. Its count includes its share of the bonds, so a formally empty shell has one too.", "Energies are from the valence-band top, and states are counted down to −17 eV. A shell may have gaps between its marks, so its centre is a mean and needn't be a level. Weight in a distant band can pull a mark far out, and the centre too.", "The shares of the highest filled and the lowest empty state are means over any states that are degenerate with them. Those within 0.3 eV can differ, since a flatter band nearby can outweigh that state.", "The rest of the states lies in shells that aren't named, such as most elements' outer s, or in no orbital, as between the atoms.", "These states are calculated without spin–orbit coupling, which would split Br 4p, Te 5p and Tl 6p, and could mix or swap the make-up of the band edges.", "The remaining notes are on the crystal's structure and ground state.", "The ground state's two gaps alone don't show whether spin–orbit coupling has inverted the bands.", "With spin–orbit coupling a gap in r²SCAN+rVV10 is usually too narrow, unless the bands are inverted, so it needn't be nearer the real one than the gap without."], "caution": "The crystal's structure or ground state is in some doubt; see the notes after the results.", "structure": {"cell": {"a": 9.011, "c": 12.923}, "sites": [["Tl", "4c", 0, 0, 0], ["Tl", "16l", 0.1474, 0.6474, 0.1542], ["Te", "8h", 0.3437, 0.8437, 0], ["Br", "4a", 0, 0, 0.25]], "relaxed_in": "r²SCAN+rVV10", "starting_structure": "a calculated one from the Materials Project"}, "values": {"filled_shells": {"Tl 6s": {"electrons_per_atom": 1.8, "centre_eV": -5.34, "lower_mark_eV": -7.1, "upper_mark_eV": -1.6}, "Tl 6p": {"electrons_per_atom": 1.1, "centre_eV": null, "lower_mark_eV": null, "upper_mark_eV": -1.2}, "Te 5s": {"electrons_per_atom": 1.7, "centre_eV": -10.83, "lower_mark_eV": -12.2, "upper_mark_eV": -7.5}, "Te 5p": {"electrons_per_atom": 4.3, "centre_eV": -2.19, "lower_mark_eV": -5.7, "upper_mark_eV": -0.9}, "Br 4p": {"electrons_per_atom": 5.3, "centre_eV": -3.18, "lower_mark_eV": -4.7, "upper_mark_eV": -2.2}}, "shares_within_0.3_eV_of_the_valence_band_top_percent": {"Te 5p": 55, "Tl 6s": 32, "Tl 6p": 11, "Br 4p": 1, "the rest": 1}, "shares_within_0.3_eV_of_the_conduction_band_bottom_percent": {"Tl 6p": 84, "Te 5p": 3, "Br 4p": 2, "Tl 6s": 1, "the rest": 10}, "shares_of_the_highest_filled_state_percent": {"Te 5p": 58, "Tl 6s": 35, "Tl 6p": 6, "the rest": 1}, "shares_of_the_lowest_empty_state_percent": {"Tl 6p": 86, "the rest": 14}}, "ground_state": {"method": "r²SCAN+rVV10", "program": "our DFT code", "energy_above_hull_meV_per_atom": 0, "magnetic_order": "none"}, "notes_on_the_results": {"notes": ["Part of Tl 6p lies far down, among the s bands, which pull its lower mark down to −11.3 eV, and can pull its centre too, which comes out at −4.22 eV, so neither is given as a value.", "The remaining notes are on the crystal's structure and ground state.", "In r²SCAN+rVV10, a gap as narrow as this crystal's is often half the real one, or less."]}, "run_times": {"this_property": ["Our DFT code, r²SCAN+rVV10 single point with density of states (16 atoms, 5×5×5 k-mesh, 9×9×9 k-mesh for the density of states): 40 s on 16 vCPUs (AMD EPYC)."]}}